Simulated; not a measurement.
{"formula": "Sb2S3", "space_group": "P2_1/c", "property": "Bader charges", "method": {"name": "r²SCAN+rVV10, with Bader's analysis of the density", "program": "our DFT code", "known_error": "In our tests on over 100 crystals, our DFT code's and VASP's mean charges of an element differed by 0.01 e in the median, and by about 0.3 e at most, in perchlorates, where our DFT code's match a calculation with all the electrons."}, "notes": ["Sites are numbered by element in the order of the structure's list, and are given only where an element's atoms differ by 0.05 e or more.", "A Bader charge is not an oxidation state: in a salt it's usually smaller, and in an alloy it also counts how the atoms share the space.", "Our own script averages the atoms' charges, and gives any maximum of the density on a bond between two like atoms of a non-metal or metalloid to those atoms.", "The values leave out spin–orbit coupling.", "The remaining notes are on the crystal's structure and ground state.", "The gap in r²SCAN+rVV10 is typically 20 to 30% too narrow, by our tests."], "caution": "The crystal's structure or ground state is in some doubt; see the notes after the results.", "structure": {"cell": {"a": 4.248, "b": 9.823, "c": 13.172, "beta": 108.32}, "sites": [["Sb", "4e", 0.1125, 0.1781, 0.4885], ["Sb", "4e", 0.3911, 0.1751, 0.7625], ["S", "4e", 0.0843, 0.6071, 0.6017], ["S", "4e", 0.3576, 0.1018, 0.348], ["S", "4e", 0.4101, 0.7072, 0.3767]], "relaxed_in": "r²SCAN+rVV10", "starting_structure": "a calculated one from the Open Quantum Materials Database"}, "values": {"mean_charges_e": {"Sb": 1.22, "S": -0.81}, "charges_of_unlike_sites_e": {"Sb1": 1.19, "Sb2": 1.24, "S1": -0.76, "S2": -0.86, "S3": -0.81}, "mean_basin_volumes_Å3": {"Sb": 23.0, "S": 28.1}}, "ground_state": {"method": "r²SCAN+rVV10", "program": "our DFT code", "energy_above_hull_meV_per_atom": 34, "magnetic_order": "none"}, "notes_on_the_results": {"notes": ["The remaining notes are on the crystal's structure and ground state.", "The crystal lies 34 meV per atom above another structure of this formula, one from the Materials Project in space group Pnma, whose strongest bonds, judged by their lengths, form chains."]}, "run_times": {"this_property": ["Our DFT code, r²SCAN+rVV10 single point with Bader charges (20 atoms, 84 k-points): 19 s on 16 vCPUs (AMD EPYC)."]}}